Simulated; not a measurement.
{"formula": "La2SiO4Se", "space_group": "Pbcm", "property": "electric field gradients and quadrupole couplings", "method": {"name": "r²SCAN", "program": "dft", "known_error": "In our tests on 74 crystals, 83 quadrupole couplings of various elements lay typically 10% from the measured ones, and within 25% four times in five, though small ones can be far off."}, "notes": ["The gradients are for atoms at rest. Vzz is the tensor's principal value of largest size. A coupling is the size of eQVzz/h, for the isotope's tabulated quadrupole moment Q (Stone, IAEA, INDC(NDS)-0833, 2021). A site's number counts its element's sites in the structure's order.", "The remaining notes are on the crystal's structure and ground state.", "The gap in r²SCAN is typically 20 to 30% too narrow, by our tests."], "caution": "Some of these results are doubtful; see the notes after them.", "structure": {"cell": {"a": 6.303, "b": 7.346, "c": 11.221}, "sites": [["La", "4c", 0.1067, 0.25, 0], ["La", "4d", 0.3754, 0.5381, 0.25], ["Si", "4c", 0.6114, 0.25, 0], ["O", "8e", 0.2341, 0.5789, 0.0325], ["O", "8e", 0.4529, 0.2313, 0.6154], ["Se", "4d", 0.0803, 0.8989, 0.25]], "relaxed_in": "r²SCAN", "starting_structure": "a calculated one from the Materials Project"}, "values": {"sites": {"La1": {"Vzz_1e21_V_per_m2": 19.1, "asymmetry": 0.87, "Vzz_axis": "at 72° to its shortest bond (to O)", "isotope": "139La", "quadrupole_coupling_size_MHz": 95.0, "highest_NQR_line_MHz": 18.7}, "La2": {"Vzz_1e21_V_per_m2": 14.8, "asymmetry": 0.21, "Vzz_axis": "at 75° to its shortest bond (to O)", "isotope": "139La", "quadrupole_coupling_size_MHz": 73.7, "highest_NQR_line_MHz": 15.7}, "Si": {"Vzz_1e21_V_per_m2": 2.09, "asymmetry": 0.12}, "O1": {"Vzz_1e21_V_per_m2": 4.23, "asymmetry": 0.02, "isotope": "17O", "quadrupole_coupling_size_MHz": 2.62, "highest_NQR_line_MHz": 0.786}, "O2": {"Vzz_1e21_V_per_m2": 3.94, "asymmetry": 0.23, "isotope": "17O", "quadrupole_coupling_size_MHz": 2.44, "highest_NQR_line_MHz": 0.725}, "Se": {"Vzz_1e21_V_per_m2": 2.33, "asymmetry": 0.3}}}, "ground_state": {"method": "r²SCAN", "program": "dft", "energy_above_hull_meV_per_atom": 0, "magnetic_order": "none"}, "notes_on_the_results": {"notes": ["Where the asymmetry is near 1, Vzz's sign and axis say little."]}, "run_times": {"this_property": ["r²SCAN single point with electric field gradients (32 atoms, 90 k-points): 13 s on 16 vCPUs (AMD EPYC)."]}}